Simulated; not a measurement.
{"material": "HfRh₃ on AlAs(110)", "family": "metallic compounds on III–V and II–VI semiconductors", "design": {"semiconductor": "AlAs", "face": "(110)", "contact": "HfRh3"}, "name": "HfRh₃ on AlAs(110)", "semiconductor": "AlAs", "semiconductor_face": "(110)", "contact": "HfRh3", "contact_structure": "relaxed from COD 1537856", "contact_space_group": "Pm-3m", "spin": "none, so any magnetic order is left out", "terminating_element": null, "segregated_element": null, "method": "Periodic cells of alternating semiconductor and contact, each with two interfaces and its own orientation of the contact, which takes the strain. The learned potential PET-MAD chose each cell's endings and arrangement. Our DFT code then relaxed all but the semiconductor's middle in r²SCAN (PAW, 480 eV). A barrier joins r²SCAN's Fermi level to the bulk's HSE06 band edges through the electrostatic potential in that middle, with spin–orbit coupling in the valence edge. It and the interface energy are means of the cell's two interfaces. The interface energy is against the bulk semiconductor and the strained contact, whose strain energy is the learned potential's, at the chemical potentials given, which are in the middle of any range that is left free, and against the pure element for any added atoms. That with no reservoir has each cell at the potentials that favour it least, of those that the two crystals allow. A relaxation has settled once its forces are under 0.12 eV/Å and the next step promises under 0.03 eV, or once they are under 0.35 eV/Å and two steps have gained under 0.03 eV.", "check_against_measurements": {"summary": "This method failed its comparison with measurements on such contacts. Against 47 published barriers of cleanly laid contacts on III–V crystals, nearly all pure metals and two on an antimony-covered face, it was 0.30 eV off (root mean square), and 0.19 eV too low on average. The difference between two contacts on one crystal was 0.22 eV off, which is worse than the 0.17 eV of predicting none, though the difference between two semiconductors under one metal did beat that. These compounds, the ordered alloys and interface energies are unchecked. So these values are this method's, and aren't known to be a real contact's.", "properties": {}}, "notes": ["arsenic's chemical potential is against its layers as r²SCAN relaxed them, which lie much further apart than in grey arsenic", "every interface is clean and at 0 K; the search lets the outer 3 to 4 Å of each crystal mix, which for a reactive metal can take up most or all of the contact, as that may be only 11 Å thick", "the search is short and can miss the lowest arrangement, and the barriers have no image lowering or band bending", "the k-mesh is shifted to leave out the zone's centre, so states at a band's very edge aren't sampled; a negative barrier means that the Fermi level lies in the band, and its size is rough", "VASP supplied the band edges' small steps from the k-mesh to the true extrema, and the spin–orbit shift"], "caution": "Some of these results are doubtful; see the notes after them.", "electron_barrier_eV": 0.98, "hole_barrier_eV": 1.01, "hse06_band_gap_eV": 1.99, "interface_energy_J_per_m2": 0.52, "interface_energy_with_no_reservoir_J_per_m2": 0.98, "values_are": "means over the cells", "cells_without_a_result": 0, "barrier_standard_error_eV": 0.17, "barrier_standard_error_is": "from these cells' scatter", "chemical_potentials_against_the_elements_eV": {"Al": -0.63, "As": -0.63, "Hf": -1.56, "Rh": -0.52}, "cells": [{"contact_face": "(110)", "contact_strains_percent": [2.5, 2.5], "area_angstrom2": 45.6, "formula": "Al22As26Hf10Rh28", "electron_barrier_eV": 0.63, "hole_barrier_eV": 1.36, "interface_energy_J_per_m2": 0.23, "k_mesh": [4, 4, 1], "largest_force_eV_per_angstrom": 0.073, "relaxation_settled": true, "thickest_mixed_layer_angstrom": 0.4, "contact_atoms": 38, "contact_atoms_over_3.6_angstrom_from_the_semiconductors": 20, "structure_from_the_learned_potential": {"lattice_angstrom": [[4.014, 5.676, 0.0], [-4.014, 5.676, 0.0], [-0.006, -0.322, 36.599]], "species": ["Rh", "Rh", "Rh", "Rh", "Hf", "Hf", "Rh", "Rh", "As", "As", "Rh", "Rh", "As", "As", "Al", "Al", "Al", "Al", "As", "As", "Al", "As", "Al", "As", "Al", "As", "Al", "As", "Al", "As", "Al", "As", "Al", "As", "Al", "As", "Al", "As", "Al", "As", "Al", "As", "Al", "As", "Al", "As", "Al", "As", "As", "As", "Al", "Al", "Al", "Al", "As", "As", "As", "As", "Rh", "Rh", "Hf", "Hf", "Rh", "Rh", "Rh", "Rh", "Rh", "Rh", "Hf", "Hf", "Rh", "Rh", "Rh", "Rh", "Hf", "Hf", "Rh", "Rh", "Rh", "Rh", "Rh", "Rh", "Hf", "Hf", "Rh", "Rh"], "cartesian_positions_angstrom": [[0.002, 7.439, -14.445], [0.002, 1.763, -14.445], [0.001, 4.652, -14.438], [0.001, 10.328, -14.438], [2.007, 6.101, -13.192], [-2.007, 6.101, -13.192], [2.007, 3.196, -13.037], [-2.007, 3.196, -13.037], [-0.0, 4.128, -12.009], [-0.0, 9.804, -12.009], [-0.001, 7.408, -11.685], [-0.001, 1.732, -11.685], [-2.002, 7.129, -10.112], [2.012, 7.129, -10.112], [0.01, 5.585, -10.0], [0.01, 11.261, -10.0], [-2.004, 8.491, -8.046], [2.009, 8.491, -8.046], [0.003, 9.896, -8.002], [0.003, 4.22, -8.002], [0.0, 0.0, -6.021], [-2.007, 7.095, -6.021], [0.0, 5.676, -6.021], [2.007, 7.095, -6.021], [2.007, 2.838, -4.014], [0.0, 9.934, -4.014], [2.007, 8.514, -4.014], [0.0, 4.257, -4.014], [0.0, 0.0, -2.007], [-2.007, 7.095, -2.007], [0.0, 5.676, -2.007], [2.007, 7.095, -2.007], [-2.007, 8.514, 0.0], [0.0, 9.934, 0.0], [-2.007, 2.838, 0.0], [0.0, 4.257, 0.0], [0.0, 0.0, 2.007], [-2.007, 7.095, 2.007], [0.0, 5.676, 2.007], [2.007, 7.095, 2.007], [2.007, 2.838, 4.014], [0.0, 9.934, 4.014], [-2.007, 2.838, 4.014], [0.0, 4.257, 4.014], [0.0, 0.0, 6.021], [-2.007, 7.095, 6.021], [0.0, 5.676, 6.021], [2.007, 7.095, 6.021], [-0.001, 9.917, 8.006], [-0.001, 4.241, 8.006], [-2.008, 8.503, 8.045], [2.006, 8.503, 8.045], [-0.002, 11.414, 9.924], [-0.002, 5.737, 9.924], [2.003, 7.167, 10.188], [-2.01, 7.168, 10.188], [-0.008, 3.931, 11.623], [-0.008, 9.607, 11.623], [1.998, 8.524, 12.348], [-2.016, 8.524, 12.348], [2.003, 5.807, 12.738], [-2.011, 5.807, 12.738], [-0.006, 1.488, 13.922], [-0.006, 7.164, 13.922], [-0.005, 4.376, 13.97], [-0.005, 10.052, 13.97], [2.002, 5.719, 15.329], [-2.011, 5.719, 15.329], [2.0, 8.552, 15.324], [-2.013, 8.552, 15.324], [-0.005, 4.275, 16.699], [-0.005, 9.951, 16.699], [-0.005, 1.458, 16.675], [-0.005, 7.134, 16.675], [2.0, 5.714, 18.061], [-2.014, 5.714, 18.061], [2.003, 8.554, 18.047], [-2.011, 8.554, 18.047], [-0.005, 1.457, 19.411], [-0.005, 7.133, 19.411], [-0.005, 9.963, 19.424], [-0.005, 4.286, 19.424], [-2.014, 8.551, 20.778], [2.0, 8.551, 20.778], [2.002, 5.71, 20.786], [-2.011, 5.71, 20.786]]}, "structure_relaxed_in_r2scan": {"lattice_angstrom": [[4.014, 5.676, 0.0], [-4.014, 5.676, 0.0], [-0.005, -0.303, 36.588]], "species": ["Rh", "Rh", "Rh", "Rh", "Hf", "Hf", "Rh", "Rh", "As", "As", "Rh", "Rh", "As", "As", "Al", "Al", "Al", "Al", "As", "As", "Al", "As", "Al", "As", "Al", "As", "Al", "As", "Al", "As", "Al", "As", "Al", "As", "Al", "As", "Al", "As", "Al", "As", "Al", "As", "Al", "As", "Al", "As", "Al", "As", "As", "As", "Al", "Al", "Al", "Al", "As", "As", "As", "As", "Rh", "Rh", "Hf", "Hf", "Rh", "Rh", "Rh", "Rh", "Rh", "Rh", "Hf", "Hf", "Rh", "Rh", "Rh", "Rh", "Hf", "Hf", "Rh", "Rh", "Rh", "Rh", "Rh", "Rh", "Hf", "Hf", "Rh", "Rh"], "cartesian_positions_angstrom": [[0.0, 7.448, -14.417], [0.0, 1.772, -14.417], [0.0, 4.615, -14.419], [0.0, 10.291, -14.419], [2.007, 6.098, -13.196], [-2.007, 6.098, -13.196], [2.007, 3.154, -13.02], [-2.007, 3.154, -13.02], [-0.0, 4.174, -12.016], [-0.0, 9.85, -12.016], [0.001, 7.45, -11.66], [0.001, 1.774, -11.66], [-2.006, 7.134, -10.112], [2.007, 7.134, -10.112], [0.001, 5.586, -10.004], [0.001, 11.262, -10.004], [-2.006, 8.492, -8.055], [2.008, 8.492, -8.055], [0.001, 9.902, -7.995], [0.001, 4.225, -7.995], [0.0, 0.0, -6.021], [-2.007, 7.095, -6.021], [0.0, 5.676, -6.021], [2.007, 7.095, -6.021], [2.007, 2.838, -4.014], [0.0, 9.934, -4.014], [2.007, 8.514, -4.014], [0.0, 4.257, -4.014], [0.0, 0.0, -2.007], [-2.007, 7.095, -2.007], [0.0, 5.676, -2.007], [2.007, 7.095, -2.007], [-2.007, 8.514, 0.0], [0.0, 9.934, 0.0], [-2.007, 2.838, 0.0], [0.0, 4.257, 0.0], [0.0, 0.0, 2.007], [-2.007, 7.095, 2.007], [0.0, 5.676, 2.007], [2.007, 7.095, 2.007], [2.007, 2.838, 4.014], [0.0, 9.934, 4.014], [-2.007, 2.838, 4.014], [0.0, 4.257, 4.014], [0.0, 0.0, 6.021], [-2.007, 7.095, 6.021], [0.0, 5.676, 6.021], [2.007, 7.095, 6.021], [-0.002, 9.932, 7.992], [-0.002, 4.256, 7.992], [-2.009, 8.512, 8.06], [2.005, 8.512, 8.06], [-0.003, 11.433, 9.93], [-0.003, 5.757, 9.93], [2.004, 7.178, 10.167], [-2.01, 7.178, 10.167], [-0.005, 3.965, 11.62], [-0.005, 9.642, 11.62], [2.002, 8.518, 12.382], [-2.012, 8.518, 12.382], [2.002, 5.798, 12.753], [-2.012, 5.798, 12.753], [-0.004, 1.491, 13.914], [-0.004, 7.167, 13.914], [-0.004, 4.326, 13.972], [-0.004, 10.002, 13.972], [2.002, 5.69, 15.325], [-2.011, 5.69, 15.325], [2.002, 8.526, 15.337], [-2.012, 8.526, 15.337], [-0.005, 4.268, 16.724], [-0.005, 9.945, 16.724], [-0.005, 1.426, 16.689], [-0.005, 7.103, 16.689], [2.002, 5.685, 18.058], [-2.012, 5.685, 18.058], [2.002, 8.517, 18.044], [-2.011, 8.517, 18.044], [-0.005, 1.432, 19.398], [-0.005, 7.108, 19.398], [-0.005, 9.967, 19.42], [-0.005, 4.291, 19.42], [-2.012, 8.542, 20.762], [2.002, 8.542, 20.762], [2.002, 5.697, 20.798], [-2.012, 5.697, 20.798]]}}, {"contact_face": "(100)", "contact_strains_percent": [2.5, -3.4], "area_angstrom2": 91.1, "formula": "Al63As60Hf18Rh67", "electron_barrier_eV": 1.43, "hole_barrier_eV": 0.56, "interface_energy_J_per_m2": 0.45, "rough_electron_barriers_at_the_semiconductors_upper_and_lower_faces_from_the_field_in_its_middle_eV": [1.68, 1.18], "k_mesh": [4, 2, 1], "largest_force_eV_per_angstrom": 0.065, "relaxation_settled": true, "thickest_mixed_layer_angstrom": 0.6, "contact_atoms": 85, "contact_atoms_over_3.6_angstrom_from_the_semiconductors": 48, "structure_from_the_learned_potential": {"lattice_angstrom": [[8.028, 0.0, 0.0], [0.0, 11.353, 0.0], [0.026, 2.041, 43.507]], "species": ["Hf", "Hf", "Rh", "Rh", "Rh", "Hf", "Rh", "Hf", "Hf", "Rh", "Rh", "Hf", "Rh", "Rh", "Rh", "Rh", "Rh", "Rh", "Rh", "Rh", "Rh", "Rh", "Rh", "Rh", "Al", "Al", "Al", "As", "As", "As", "As", "Al", "Al", "Al", "Rh", "As", "As", "Al", "Al", "As", "As", "Al", "As", "Al", "As", "As", "As", "Al", "Al", "Al", "Al", "Al", "Al", "Al", "As", "As", "As", "As", "Al", "As", "Al", "As", "Al", "As", "Al", "As", "Al", "As", "Al", "As", "Al", "As", "Al", "As", "Al", "As", "Al", "As", "Al", "As", "Al", "As", "Al", "As", "Al", "As", "Al", "As", "Al", "As", "Al", "As", "Al", "As", "Al", "As", "Al", "As", "Al", "As", "Al", "As", "Al", "As", "Al", "As", "Al", "As", "Al", "As", "Al", "As", "Al", "As", "As", "As", "As", "As", "Al", "Al", "Al", "Al", "Al", "Al", "Al", "Al", "As", "As", "As", "As", "Al", "As", "As", "Al", "As", "As", "As", "As", "Al", "Al", "Al", "Al", "As", "As", "Al", "Al", "Al", "Al", "Rh", "Rh", "Rh", "Rh", "Rh", "Rh", "Rh", "Rh", "Rh", "Rh", "Rh", "Rh", "Rh", "Rh", "Rh", "Rh", "Hf", "Hf", "Rh", "Rh", "Hf", "Hf", "Hf", "Hf", "Rh", "Rh", "Rh", "Rh", "Rh", "Rh", "Rh", "Rh", "Rh", "Rh", "Rh", "Rh", "Hf", "Hf", "Hf", "Hf", "Hf", "Hf", "Rh", "Rh", "Rh", "Rh", "Rh", "Rh", "Rh", "Rh", "Rh", "Rh", "Rh", "Rh", "Rh", "Rh", "Rh", "Rh", "Rh", "Rh"], "cartesian_positions_angstrom": [[3.976, 8.176, -17.96], [8.004, 8.17, -17.963], [1.969, 10.126, -17.897], [6.001, 10.126, -17.893], [5.995, 6.255, -17.857], [8.006, 0.664, -17.841], [1.973, 6.276, -17.826], [3.986, 0.63, -17.812], [8.002, 4.404, -17.798], [5.988, 2.536, -17.772], [1.989, 2.516, -17.763], [3.981, 4.417, -17.779], [6.027, 8.2, -16.032], [8.012, 10.013, -16.006], [3.992, 9.947, -15.956], [1.948, 8.262, -15.948], [3.975, 6.419, -15.818], [8.001, 6.387, -15.807], [6.004, 0.57, -15.748], [1.981, 4.447, -15.693], [2.004, 0.49, -15.683], [8.012, 2.516, -15.664], [5.994, 4.456, -15.664], [3.991, 2.51, -15.652], [5.992, 9.93, -14.311], [4.022, 0.383, -14.314], [8.006, 0.437, -14.308], [5.965, 6.571, -14.274], [1.961, 6.576, -14.275], [1.99, 2.435, -14.245], [5.999, 2.457, -14.234], [3.965, 4.603, -14.218], [8.02, 4.582, -14.209], [2.019, 9.811, -14.051], [7.798, 8.35, -13.783], [4.089, 10.048, -12.365], [0.157, 10.33, -12.32], [6.117, 8.354, -12.081], [1.994, 2.928, -11.787], [4.003, 4.3, -11.819], [8.015, 4.302, -11.814], [6.013, 2.93, -11.764], [1.995, 7.357, -10.254], [4.037, 11.233, -10.106], [2.046, 1.32, -9.994], [6.002, 7.143, -9.986], [6.032, 1.309, -9.982], [0.035, 11.284, -10.013], [3.868, 5.879, -9.944], [0.114, 5.882, -9.938], [2.014, 8.434, -8.091], [6.024, 2.852, -8.021], [2.021, 2.849, -8.01], [6.008, 8.565, -7.99], [0.01, 4.275, -8.051], [4.017, 4.284, -8.05], [3.988, 9.923, -8.033], [0.023, 9.9, -8.011], [0.0, 0.0, -6.021], [6.021, 7.095, -6.021], [0.0, 5.676, -6.021], [6.021, 1.419, -6.021], [4.014, 0.0, -6.021], [2.007, 7.095, -6.021], [4.014, 5.676, -6.021], [2.007, 1.419, -6.021], [2.007, 2.838, -4.014], [0.0, 9.934, -4.014], [2.007, 8.514, -4.014], [0.0, 4.257, -4.014], [6.021, 2.838, -4.014], [4.014, 9.934, -4.014], [6.021, 8.514, -4.014], [4.014, 4.257, -4.014], [4.014, 5.676, -2.007], [2.007, 1.419, -2.007], [4.014, 0.0, -2.007], [2.007, 7.095, -2.007], [8.028, 5.676, -2.007], [6.021, 1.419, -2.007], [8.028, 0.0, -2.007], [6.021, 7.095, -2.007], [6.021, 8.514, 0.0], [4.014, 4.257, 0.0], [6.021, 2.838, 0.0], [4.014, 9.934, 0.0], [2.007, 8.514, 0.0], [0.0, 4.257, 0.0], [2.007, 2.838, 0.0], [0.0, 9.934, 0.0], [0.0, 0.0, 2.007], [6.021, 7.095, 2.007], [0.0, 5.676, 2.007], [6.021, 1.419, 2.007], [4.014, 0.0, 2.007], [2.007, 7.095, 2.007], [4.014, 5.676, 2.007], [2.007, 1.419, 2.007], [2.007, 2.838, 4.014], [0.0, 9.934, 4.014], [2.007, 8.514, 4.014], [0.0, 4.257, 4.014], [6.021, 2.838, 4.014], [4.014, 9.934, 4.014], [6.021, 8.514, 4.014], [4.014, 4.257, 4.014], [4.014, 5.676, 6.021], [2.007, 1.419, 6.021], [4.014, 0.0, 6.021], [2.007, 7.095, 6.021], [0.0, 5.676, 6.021], [6.021, 1.419, 6.021], [0.0, 0.0, 6.021], [6.021, 7.095, 6.021], [4.011, 4.212, 7.998], [8.025, 4.212, 7.998], [4.011, 9.974, 8.057], [8.025, 9.974, 8.057], [2.005, 8.55, 8.006], [6.018, 8.55, 8.006], [2.003, 2.78, 8.094], [6.017, 2.78, 8.094], [4.006, 0.327, 9.9], [8.02, 0.327, 9.9], [4.013, 5.565, 10.016], [8.027, 5.565, 10.017], [2.007, 6.983, 9.977], [6.02, 6.983, 9.977], [2.001, 1.658, 10.224], [6.014, 1.658, 10.224], [6.018, 8.659, 11.703], [4.012, 10.017, 11.749], [8.025, 10.017, 11.749], [2.004, 8.659, 11.703], [4.012, 4.627, 12.396], [-0.002, 4.627, 12.396], [2.003, 0.844, 14.058], [6.017, 0.844, 14.058], [6.019, 4.556, 14.086], [2.006, 4.556, 14.086], [-0.001, 10.314, 14.136], [4.013, 10.314, 14.136], [6.019, 8.263, 14.197], [2.005, 8.263, 14.197], [-0.0, 2.738, 14.226], [4.013, 2.738, 14.226], [-0.001, 6.32, 14.289], [4.013, 6.32, 14.289], [2.004, 10.255, 15.643], [6.018, 10.255, 15.643], [-0.002, 8.345, 15.657], [4.012, 8.345, 15.657], [2.005, 2.691, 15.679], [6.018, 2.691, 15.679], [2.004, 6.397, 15.722], [6.018, 6.397, 15.722], [4.012, 0.795, 15.72], [-0.002, 0.795, 15.72], [-0.002, 4.528, 15.931], [4.012, 4.528, 15.931], [6.019, 0.763, 17.744], [2.005, 0.763, 17.744], [2.005, 8.364, 17.743], [6.019, 8.364, 17.743], [8.024, 10.238, 17.768], [4.011, 10.238, 17.769], [2.005, 4.549, 17.803], [6.019, 4.549, 17.803], [4.011, 6.48, 17.82], [-0.003, 6.48, 17.821], [-0.003, 2.633, 17.837], [4.011, 2.633, 17.837], [4.013, 8.354, 19.744], [4.013, 4.561, 19.751], [4.013, 0.759, 19.752], [-0.001, 8.354, 19.743], [-0.001, 4.561, 19.751], [-0.001, 0.759, 19.751], [6.018, 6.458, 19.746], [6.019, 2.656, 19.76], [6.019, 10.235, 19.745], [2.006, 6.458, 19.745], [2.006, 2.657, 19.762], [2.006, 10.235, 19.746], [4.01, 6.445, 21.722], [4.011, 2.68, 21.723], [4.01, 10.231, 21.722], [-0.004, 6.446, 21.718], [-0.004, 2.679, 21.721], [-0.004, 10.231, 21.722], [6.018, 8.331, 21.719], [6.018, 4.565, 21.725], [6.019, 0.78, 21.721], [2.006, 8.329, 21.721], [2.006, 4.568, 21.729], [2.006, 0.78, 21.72], [4.01, 8.306, 23.684], [4.014, 4.568, 23.722], [4.014, 0.802, 23.681], [0.001, 8.302, 23.68], [-0.001, 4.572, 23.709], [-0.002, 0.804, 23.676], [6.017, 6.434, 23.709], [6.017, 2.697, 23.695], [6.019, 10.227, 23.665], [2.009, 6.435, 23.722], [2.01, 2.694, 23.689], [2.004, 10.227, 23.663]]}, "structure_relaxed_in_r2scan": {"lattice_angstrom": [[8.028, 0.0, 0.0], [0.0, 11.353, 0.0], [0.02, 2.046, 43.504]], "species": ["Hf", "Hf", "Rh", "Rh", "Rh", "Hf", "Rh", "Hf", "Hf", "Rh", "Rh", "Hf", "Rh", "Rh", "Rh", "Rh", "Rh", "Rh", "Rh", "Rh", "Rh", "Rh", "Rh", "Rh", "Al", "Al", "Al", "As", "As", "As", "As", "Al", "Al", "Al", "Rh", "As", "As", "Al", "Al", "As", "As", "Al", "As", "Al", "As", "As", "As", "Al", "Al", "Al", "Al", "Al", "Al", "Al", "As", "As", "As", "As", "Al", "As", "Al", "As", "Al", "As", "Al", "As", "Al", "As", "Al", "As", "Al", "As", "Al", "As", "Al", "As", "Al", "As", "Al", "As", "Al", "As", "Al", "As", "Al", "As", "Al", "As", "Al", "As", "Al", "As", "Al", "As", "Al", "As", "Al", "As", "Al", "As", "Al", "As", "Al", "As", "Al", "As", "Al", "As", "Al", "As", "Al", "As", "Al", "As", "As", "As", "As", "As", "Al", "Al", "Al", "Al", "Al", "Al", "Al", "Al", "As", "As", "As", "As", "Al", "As", "As", "Al", "As", "As", "As", "As", "Al", "Al", "Al", "Al", "As", "As", "Al", "Al", "Al", "Al", "Rh", "Rh", "Rh", "Rh", "Rh", "Rh", "Rh", "Rh", "Rh", "Rh", "Rh", "Rh", "Rh", "Rh", "Rh", "Rh", "Hf", "Hf", "Rh", "Rh", "Hf", "Hf", "Hf", "Hf", "Rh", "Rh", "Rh", "Rh", "Rh", "Rh", "Rh", "Rh", "Rh", "Rh", "Rh", "Rh", "Hf", "Hf", "Hf", "Hf", "Hf", "Hf", "Rh", "Rh", "Rh", "Rh", "Rh", "Rh", "Rh", "Rh", "Rh", "Rh", "Rh", "Rh", "Rh", "Rh", "Rh", "Rh", "Rh", "Rh"], "cartesian_positions_angstrom": [[3.981, 8.162, -17.95], [8.016, 8.164, -17.966], [1.971, 10.114, -17.893], [6.008, 10.118, -17.891], [5.995, 6.243, -17.842], [8.009, 0.644, -17.845], [1.981, 6.264, -17.813], [3.988, 0.616, -17.825], [8.007, 4.384, -17.82], [5.994, 2.527, -17.755], [1.99, 2.504, -17.746], [3.988, 4.394, -17.804], [6.025, 8.21, -16.058], [8.021, 9.989, -15.983], [3.995, 9.953, -15.957], [1.964, 8.272, -15.958], [3.978, 6.373, -15.858], [8.001, 6.366, -15.875], [6.006, 0.566, -15.772], [1.984, 4.428, -15.725], [2.005, 0.494, -15.679], [8.015, 2.504, -15.698], [5.996, 4.436, -15.678], [3.99, 2.498, -15.692], [5.99, 9.927, -14.335], [4.031, 0.391, -14.308], [8.002, 0.442, -14.303], [5.95, 6.593, -14.302], [1.963, 6.577, -14.299], [1.992, 2.432, -14.237], [6.0, 2.441, -14.231], [3.965, 4.597, -14.22], [8.021, 4.6, -14.224], [2.023, 9.808, -14.044], [7.786, 8.334, -13.76], [4.08, 10.052, -12.36], [0.143, 10.335, -12.319], [6.106, 8.406, -12.055], [1.99, 2.935, -11.784], [4.002, 4.301, -11.822], [8.013, 4.309, -11.823], [6.013, 2.932, -11.767], [1.993, 7.36, -10.255], [4.033, 11.248, -10.102], [2.035, 1.323, -9.996], [6.006, 7.144, -9.995], [6.027, 1.318, -9.983], [0.023, 11.29, -10.002], [3.869, 5.879, -9.948], [0.116, 5.879, -9.941], [2.014, 8.432, -8.088], [6.021, 2.852, -8.018], [2.018, 2.849, -8.01], [6.008, 8.56, -7.99], [0.006, 4.276, -8.05], [4.016, 4.287, -8.05], [3.986, 9.923, -8.037], [0.024, 9.9, -8.008], [0.0, 0.0, -6.021], [6.021, 7.095, -6.021], [0.0, 5.676, -6.021], [6.021, 1.419, -6.021], [4.014, 0.0, -6.021], [2.007, 7.095, -6.021], [4.014, 5.676, -6.021], [2.007, 1.419, -6.021], [2.007, 2.838, -4.014], [0.0, 9.934, -4.014], [2.007, 8.514, -4.014], [0.0, 4.257, -4.014], [6.021, 2.838, -4.014], [4.014, 9.934, -4.014], [6.021, 8.514, -4.014], [4.014, 4.257, -4.014], [4.014, 5.676, -2.007], [2.007, 1.419, -2.007], [4.014, 0.0, -2.007], [2.007, 7.095, -2.007], [8.028, 5.676, -2.007], [6.021, 1.419, -2.007], [8.028, 0.0, -2.007], [6.021, 7.095, -2.007], [6.021, 8.514, 0.0], [4.014, 4.257, 0.0], [6.021, 2.838, 0.0], [4.014, 9.934, 0.0], [2.007, 8.514, 0.0], [0.0, 4.257, 0.0], [2.007, 2.838, 0.0], [0.0, 9.934, 0.0], [0.0, 0.0, 2.007], [6.021, 7.095, 2.007], [0.0, 5.676, 2.007], [6.021, 1.419, 2.007], [4.014, 0.0, 2.007], [2.007, 7.095, 2.007], [4.014, 5.676, 2.007], [2.007, 1.419, 2.007], [2.007, 2.838, 4.014], [0.0, 9.934, 4.014], [2.007, 8.514, 4.014], [0.0, 4.257, 4.014], [6.021, 2.838, 4.014], [4.014, 9.934, 4.014], [6.021, 8.514, 4.014], [4.014, 4.257, 4.014], [4.014, 5.676, 6.021], [2.007, 1.419, 6.021], [4.014, 0.0, 6.021], [2.007, 7.095, 6.021], [0.0, 5.676, 6.021], [6.021, 1.419, 6.021], [0.0, 0.0, 6.021], [6.021, 7.095, 6.021], [4.012, 4.211, 7.997], [8.025, 4.211, 7.996], [4.012, 9.975, 8.057], [8.026, 9.975, 8.057], [2.006, 8.551, 8.001], [6.019, 8.551, 8.001], [2.005, 2.779, 8.089], [6.018, 2.779, 8.089], [4.01, 0.334, 9.892], [8.024, 0.334, 9.892], [4.012, 5.58, 10.002], [8.026, 5.579, 10.002], [2.005, 6.988, 9.976], [6.019, 6.988, 9.976], [2.003, 1.669, 10.225], [6.017, 1.669, 10.225], [6.018, 8.662, 11.702], [4.012, 10.022, 11.744], [8.025, 10.022, 11.744], [2.004, 8.661, 11.702], [4.012, 4.62, 12.387], [-0.001, 4.622, 12.387], [2.005, 0.839, 14.07], [6.019, 0.838, 14.07], [6.02, 4.557, 14.079], [2.005, 4.557, 14.08], [-0.001, 10.309, 14.133], [4.012, 10.308, 14.134], [6.019, 8.254, 14.194], [2.005, 8.254, 14.194], [-0.001, 2.749, 14.221], [4.012, 2.748, 14.22], [-0.001, 6.315, 14.282], [4.012, 6.314, 14.282], [2.005, 10.246, 15.667], [6.019, 10.246, 15.666], [-0.002, 8.337, 15.691], [4.012, 8.336, 15.692], [2.005, 2.688, 15.682], [6.019, 2.688, 15.682], [2.006, 6.392, 15.73], [6.018, 6.392, 15.729], [4.012, 0.789, 15.747], [-0.002, 0.789, 15.748], [-0.002, 4.528, 15.952], [4.012, 4.527, 15.953], [6.018, 0.756, 17.728], [2.006, 0.755, 17.728], [2.006, 8.354, 17.734], [6.019, 8.353, 17.734], [8.026, 10.232, 17.792], [4.012, 10.233, 17.792], [2.003, 4.55, 17.791], [6.02, 4.549, 17.792], [4.012, 6.475, 17.841], [-0.001, 6.475, 17.84], [-0.001, 2.627, 17.848], [4.012, 2.625, 17.851], [4.011, 8.35, 19.759], [4.012, 4.555, 19.75], [4.013, 0.755, 19.76], [-0.001, 8.35, 19.756], [-0.001, 4.554, 19.75], [-0.001, 0.755, 19.758], [6.019, 6.461, 19.748], [6.02, 2.645, 19.754], [6.019, 10.234, 19.758], [2.005, 6.461, 19.75], [2.006, 2.647, 19.753], [2.005, 10.232, 19.759], [4.011, 6.434, 21.716], [4.011, 2.673, 21.714], [4.014, 10.23, 21.731], [-0.0, 6.437, 21.716], [-0.001, 2.675, 21.714], [-0.002, 10.23, 21.725], [6.017, 8.327, 21.717], [6.018, 4.562, 21.718], [6.02, 0.779, 21.73], [2.007, 8.326, 21.727], [2.008, 4.564, 21.724], [2.007, 0.777, 21.725], [4.012, 8.304, 23.682], [4.013, 4.558, 23.712], [4.013, 0.8, 23.688], [-0.004, 8.307, 23.673], [-0.0, 4.566, 23.707], [-0.002, 0.802, 23.676], [6.015, 6.427, 23.707], [6.018, 2.703, 23.692], [6.022, 10.214, 23.675], [2.01, 6.428, 23.722], [2.006, 2.698, 23.689], [2.007, 10.219, 23.669]]}}, {"contact_face": "(110)", "contact_strains_percent": [2.5, 2.5], "area_angstrom2": 68.4, "formula": "Al41As39Hf18Rh50", "electron_barrier_eV": 0.98, "hole_barrier_eV": 1.01, "interface_energy_J_per_m2": 0.68, "k_mesh": [4, 4, 1], "largest_force_eV_per_angstrom": 0.063, "relaxation_settled": true, "thickest_mixed_layer_angstrom": 0.8, "contact_atoms": 68, "contact_atoms_over_3.6_angstrom_from_the_semiconductors": 42, "structure_from_the_learned_potential": {"lattice_angstrom": [[4.014, 5.676, 0.0], [-8.028, 5.676, 0.0], [1.337, -1.864, 41.568]], "species": ["Hf", "Rh", "Rh", "Rh", "Hf", "Hf", "Rh", "Rh", "Rh", "Rh", "Rh", "Rh", "Hf", "Hf", "Hf", "Rh", "Rh", "Rh", "Al", "Al", "As", "Al", "Al", "Al", "As", "As", "As", "Al", "As", "As", "Al", "Al", "Al", "Al", "As", "Al", "As", "As", "Al", "As", "Al", "As", "Al", "As", "Al", "As", "Al", "As", "Al", "As", "Al", "As", "Al", "As", "Al", "As", "Al", "As", "Al", "As", "Al", "As", "Al", "As", "Al", "As", "Al", "As", "Al", "As", "Al", "As", "Al", "As", "Al", "As", "Al", "As", "Al", "As", "As", "As", "As", "Al", "Al", "Al", "Al", "Al", "As", "Al", "As", "As", "As", "As", "Rh", "Rh", "As", "Al", "Al", "Al", "Rh", "Rh", "Rh", "Hf", "Hf", "Hf", "Rh", "Rh", "Rh", "Rh", "Rh", "Rh", "Hf", "Hf", "Rh", "Rh", "Hf", "Rh", "Rh", "Rh", "Rh", "Rh", "Rh", "Rh", "Hf", "Hf", "Hf", "Rh", "Rh", "Rh", "Rh", "Rh", "Rh", "Rh", "Rh", "Rh", "Hf", "Hf", "Hf", "Rh", "Rh", "Rh", "Rh", "Rh", "Rh", "Rh", "Rh", "Rh"], "cartesian_positions_angstrom": [[-5.8, 7.276, -16.866], [-0.42, 0.682, -16.866], [-3.132, 8.239, -16.863], [-1.74, 4.49, -16.832], [-4.418, 3.511, -16.799], [0.88, 5.456, -16.788], [-5.128, 9.646, -15.547], [-6.448, 4.854, -15.498], [-3.774, 5.899, -15.456], [0.274, 3.039, -15.411], [-1.176, 6.931, -15.382], [-2.344, 2.135, -15.371], [3.574, 6.234, -14.301], [-1.721, 4.537, -14.262], [-3.245, 8.272, -14.241], [-5.82, 7.209, -14.028], [-4.286, 3.476, -13.849], [0.751, 5.758, -13.83], [2.106, 3.87, -13.242], [-6.102, 4.952, -13.047], [-3.79, 5.77, -12.767], [-0.997, 7.178, -12.615], [-2.324, 2.091, -12.604], [0.772, 1.942, -12.052], [-0.157, 4.303, -11.958], [-3.952, 9.807, -11.781], [-1.876, 7.156, -10.15], [-3.978, 5.893, -10.176], [1.979, 7.108, -10.099], [-6.122, 7.076, -9.938], [0.005, 5.632, -9.883], [-4.074, 11.284, -9.858], [-1.934, 8.532, -8.079], [-2.053, 2.837, -8.065], [-3.996, 4.346, -8.161], [-6.052, 8.506, -7.98], [-0.018, 4.202, -7.949], [-4.019, 9.844, -7.931], [-4.014, 5.676, -6.021], [-2.007, 7.095, -6.021], [-8.028, 5.676, -6.021], [-6.021, 7.095, -6.021], [0.0, 5.676, -6.021], [-2.007, 1.419, -6.021], [-2.007, 8.514, -4.014], [-4.014, 4.257, -4.014], [-6.021, 8.514, -4.014], [-4.014, 9.934, -4.014], [-2.007, 2.838, -4.014], [0.0, 4.257, -4.014], [-4.014, 5.676, -2.007], [-2.007, 7.095, -2.007], [0.0, 0.0, -2.007], [-6.021, 7.095, -2.007], [0.0, 5.676, -2.007], [-2.007, 1.419, -2.007], [-2.007, 8.514, 0.0], [-4.014, 4.257, 0.0], [-6.021, 8.514, 0.0], [-4.014, 9.934, 0.0], [-2.007, 2.838, 0.0], [0.0, 4.257, 0.0], [-4.014, 5.676, 2.007], [-2.007, 7.095, 2.007], [-8.028, 5.676, 2.007], [-6.021, 7.095, 2.007], [0.0, 5.676, 2.007], [-2.007, 1.419, 2.007], [-2.007, 8.514, 4.014], [-4.014, 4.257, 4.014], [2.007, 2.838, 4.014], [-4.014, 9.934, 4.014], [-2.007, 2.838, 4.014], [0.0, 4.257, 4.014], [-4.014, 5.676, 6.021], [-2.007, 7.095, 6.021], [-8.028, 5.676, 6.021], [-6.021, 7.095, 6.021], [0.0, 5.676, 6.021], [-2.007, 1.419, 6.021], [-3.976, 4.14, 7.88], [-4.026, 9.935, 8.012], [-0.007, 4.291, 8.1], [-6.039, 8.554, 8.029], [-2.027, 8.498, 8.056], [-1.938, 2.782, 8.097], [-3.98, 5.757, 9.646], [-4.122, 11.378, 9.988], [-6.042, 7.035, 9.974], [-0.003, 5.767, 10.09], [-2.035, 7.164, 10.133], [1.95, 7.226, 10.263], [-4.174, 4.33, 11.559], [-4.09, 9.512, 11.711], [-4.362, 7.095, 11.913], [2.84, 5.959, 12.341], [0.226, 4.889, 12.501], [-6.81, 6.793, 12.597], [-1.889, 8.452, 12.632], [-2.104, 4.091, 12.736], [-0.401, 2.634, 13.72], [-1.722, 6.326, 13.78], [-3.147, 10.284, 13.818], [2.272, 3.569, 13.966], [0.911, 7.286, 13.99], [-4.499, 5.4, 14.042], [-3.756, 7.776, 15.07], [-1.13, 8.741, 15.153], [2.905, 5.968, 15.166], [-2.487, 3.974, 15.206], [-6.438, 6.88, 15.201], [0.252, 4.968, 15.201], [-1.787, 6.382, 16.535], [-0.436, 2.605, 16.546], [2.26, 3.566, 16.564], [0.893, 7.32, 16.576], [-3.113, 10.166, 16.584], [-4.448, 5.441, 16.63], [-2.432, 4.011, 17.938], [-3.77, 7.814, 17.886], [2.922, 5.93, 17.922], [0.23, 4.958, 17.912], [-1.095, 8.744, 17.924], [-6.456, 6.881, 17.934], [-4.447, 5.447, 19.306], [2.245, 3.563, 19.3], [0.907, 7.325, 19.309], [-1.767, 6.382, 19.27], [-3.103, 10.18, 19.282], [-0.429, 2.605, 19.29], [-1.096, 8.747, 20.635], [-6.452, 6.874, 20.665], [0.241, 4.968, 20.656], [-2.436, 4.015, 20.661], [-3.779, 7.814, 20.622], [2.915, 5.92, 20.666], [-3.107, 10.185, 21.988], [-0.43, 2.61, 22.008], [-1.775, 6.38, 21.98], [-4.445, 5.44, 22.009], [2.247, 3.563, 22.034], [0.91, 7.329, 22.028], [-3.786, 7.818, 23.329], [2.912, 5.922, 23.418], [-2.444, 4.002, 23.391], [-1.097, 8.73, 23.347], [-6.44, 6.884, 23.4], [0.243, 4.989, 23.408]]}, "structure_relaxed_in_r2scan": {"lattice_angstrom": [[4.014, 5.676, 0.0], [-8.028, 5.676, 0.0], [1.351, -1.869, 41.564]], "species": ["Hf", "Rh", "Rh", "Rh", "Hf", "Hf", "Rh", "Rh", "Rh", "Rh", "Rh", "Rh", "Hf", "Hf", "Hf", "Rh", "Rh", "Rh", "Al", "Al", "As", "Al", "Al", "Al", "As", "As", "As", "Al", "As", "As", "Al", "Al", "Al", "Al", "As", "Al", "As", "As", "Al", "As", "Al", "As", "Al", "As", "Al", "As", "Al", "As", "Al", "As", "Al", "As", "Al", "As", "Al", "As", "Al", "As", "Al", "As", "Al", "As", "Al", "As", "Al", "As", "Al", "As", "Al", "As", "Al", "As", "Al", "As", "Al", "As", "Al", "As", "Al", "As", "As", "As", "As", "Al", "Al", "Al", "Al", "Al", "As", "Al", "As", "As", "As", "As", "Rh", "Rh", "As", "Al", "Al", "Al", "Rh", "Rh", "Rh", "Hf", "Hf", "Hf", "Rh", "Rh", "Rh", "Rh", "Rh", "Rh", "Hf", "Hf", "Rh", "Rh", "Hf", "Rh", "Rh", "Rh", "Rh", "Rh", "Rh", "Rh", "Hf", "Hf", "Hf", "Rh", "Rh", "Rh", "Rh", "Rh", "Rh", "Rh", "Rh", "Rh", "Hf", "Hf", "Hf", "Rh", "Rh", "Rh", "Rh", "Rh", "Rh", "Rh", "Rh", "Rh"], "cartesian_positions_angstrom": [[-5.804, 7.282, -16.871], [-0.429, 0.695, -16.862], [-3.137, 8.236, -16.865], [-1.759, 4.496, -16.832], [-4.421, 3.506, -16.816], [0.876, 5.459, -16.794], [-5.121, 9.647, -15.553], [-6.451, 4.857, -15.499], [-3.807, 5.88, -15.446], [0.292, 3.06, -15.401], [-1.176, 6.947, -15.37], [-2.359, 2.139, -15.321], [3.564, 6.249, -14.311], [-1.711, 4.565, -14.262], [-3.251, 8.272, -14.234], [-5.828, 7.201, -14.014], [-4.334, 3.506, -13.872], [0.726, 5.761, -13.782], [2.099, 3.876, -13.274], [-6.133, 4.955, -13.044], [-3.813, 5.786, -12.773], [-1.01, 7.21, -12.629], [-2.368, 2.149, -12.618], [0.883, 1.966, -12.001], [-0.163, 4.232, -11.934], [-3.972, 9.768, -11.772], [-1.858, 7.163, -10.146], [-3.948, 5.893, -10.155], [1.981, 7.098, -10.12], [-6.111, 7.028, -9.892], [0.009, 5.623, -9.894], [-4.087, 11.265, -9.866], [-1.925, 8.53, -8.076], [-2.047, 2.821, -8.076], [-3.982, 4.343, -8.151], [-6.051, 8.509, -7.974], [-0.02, 4.202, -7.95], [-4.019, 9.838, -7.929], [-4.014, 5.676, -6.021], [-2.007, 7.095, -6.021], [-8.028, 5.676, -6.021], [-6.021, 7.095, -6.021], [0.0, 5.676, -6.021], [-2.007, 1.419, -6.021], [-2.007, 8.514, -4.014], [-4.014, 4.257, -4.014], [-6.021, 8.514, -4.014], [-4.014, 9.934, -4.014], [-2.007, 2.838, -4.014], [0.0, 4.257, -4.014], [-4.014, 5.676, -2.007], [-2.007, 7.095, -2.007], [0.0, 0.0, -2.007], [-6.021, 7.095, -2.007], [0.0, 5.676, -2.007], [-2.007, 1.419, -2.007], [-2.007, 8.514, 0.0], [-4.014, 4.257, 0.0], [-6.021, 8.514, 0.0], [-4.014, 9.934, 0.0], [-2.007, 2.838, 0.0], [0.0, 4.257, 0.0], [-4.014, 5.676, 2.007], [-2.007, 7.095, 2.007], [-8.028, 5.676, 2.007], [-6.021, 7.095, 2.007], [0.0, 5.676, 2.007], [-2.007, 1.419, 2.007], [-2.007, 8.514, 4.014], [-4.014, 4.257, 4.014], [2.007, 2.838, 4.014], [-4.014, 9.934, 4.014], [-2.007, 2.838, 4.014], [0.0, 4.257, 4.014], [-4.014, 5.676, 6.021], [-2.007, 7.095, 6.021], [-8.028, 5.676, 6.021], [-6.021, 7.095, 6.021], [0.0, 5.676, 6.021], [-2.007, 1.419, 6.021], [-3.98, 4.134, 7.872], [-4.027, 9.93, 8.006], [-0.011, 4.297, 8.092], [-6.045, 8.555, 8.031], [-2.034, 8.493, 8.063], [-1.94, 2.788, 8.091], [-4.002, 5.734, 9.646], [-4.098, 11.385, 9.976], [-6.033, 7.033, 9.961], [-0.016, 5.766, 10.101], [-2.064, 7.153, 10.138], [1.953, 7.198, 10.232], [-4.189, 4.294, 11.554], [-4.108, 9.513, 11.732], [-4.343, 7.11, 11.915], [2.86, 5.964, 12.306], [0.224, 4.91, 12.513], [-6.828, 6.811, 12.614], [-1.908, 8.435, 12.668], [-2.108, 4.1, 12.742], [-0.411, 2.652, 13.737], [-1.73, 6.309, 13.785], [-3.146, 10.285, 13.804], [2.259, 3.569, 13.994], [0.913, 7.288, 14.006], [-4.482, 5.391, 14.037], [-3.744, 7.771, 15.049], [-1.125, 8.74, 15.154], [2.933, 5.98, 15.142], [-2.475, 3.977, 15.209], [-6.42, 6.881, 15.193], [0.231, 4.961, 15.198], [-1.778, 6.389, 16.546], [-0.425, 2.6, 16.56], [2.262, 3.566, 16.571], [0.896, 7.319, 16.585], [-3.105, 10.164, 16.584], [-4.439, 5.446, 16.615], [-2.427, 4.011, 17.952], [-3.767, 7.818, 17.894], [2.925, 5.922, 17.93], [0.242, 4.97, 17.926], [-1.087, 8.753, 17.934], [-6.449, 6.883, 17.939], [-4.437, 5.452, 19.301], [2.249, 3.565, 19.306], [0.915, 7.323, 19.314], [-1.763, 6.389, 19.259], [-3.098, 10.181, 19.266], [-0.424, 2.602, 19.28], [-1.098, 8.758, 20.634], [-6.444, 6.873, 20.659], [0.247, 4.963, 20.656], [-2.432, 4.016, 20.653], [-3.774, 7.815, 20.619], [2.918, 5.924, 20.664], [-3.102, 10.19, 21.983], [-0.426, 2.606, 22.003], [-1.777, 6.374, 21.974], [-4.445, 5.444, 22.016], [2.253, 3.564, 22.05], [0.904, 7.325, 22.036], [-3.776, 7.824, 23.307], [2.914, 5.924, 23.418], [-2.445, 4.008, 23.378], [-1.102, 8.718, 23.332], [-6.44, 6.883, 23.397], [0.237, 4.975, 23.398]]}}, {"contact_face": "(100)", "contact_strains_percent": [2.5, -3.4], "area_angstrom2": 91.1, "formula": "Al57As56Hf24Rh73", "electron_barrier_eV": 0.88, "hole_barrier_eV": 1.11, "interface_energy_J_per_m2": 0.69, "rough_electron_barriers_at_the_semiconductors_upper_and_lower_faces_from_the_field_in_its_middle_eV": [0.79, 0.97], "k_mesh": [6, 2, 1], "largest_force_eV_per_angstrom": 0.106, "relaxation_settled": true, "thickest_mixed_layer_angstrom": 0.3, "contact_atoms": 97, "contact_atoms_over_3.6_angstrom_from_the_semiconductors": 65, "structure_from_the_learned_potential": {"lattice_angstrom": [[0.0, 5.676, 0.0], [-16.055, 0.0, 0.0], [-5.337, 1.326, 43.956]], "species": ["Hf", "Hf", "Rh", "Hf", "Hf", "Rh", "Rh", "Rh", "Rh", "Hf", "Hf", "Rh", "Rh", "Rh", "Rh", "Rh", "Rh", "Rh", "Rh", "Rh", "Rh", "Rh", "Rh", "Al", "Al", "Al", "Al", "Al", "As", "As", "As", "As", "As", "As", "As", "As", "Al", "Al", "Al", "Al", "Al", "Al", "Al", "Al", "As", "As", "As", "As", "Al", "As", "Al", "As", "Al", "As", "Al", "As", "Al", "As", "Al", "As", "Al", "As", "Al", "As", "Al", "As", "Al", "As", "Al", "As", "Al", "As", "Al", "As", "Al", "As", "Al", "As", "Al", "As", "Al", "As", "Al", "As", "Al", "As", "Al", "As", "Al", "As", "Al", "As", "Al", "As", "Al", "As", "Al", "As", "Al", "As", "Al", "As", "Al", "As", "As", "As", "As", "As", "Al", "Al", "Al", "Al", "Al", "Al", "Al", "Al", "As", "As", "As", "As", "Al", "As", "As", "As", "As", "Al", "Al", "Al", "As", "Rh", "Al", "As", "Rh", "Al", "Al", "Al", "As", "As", "Rh", "Rh", "Rh", "Rh", "Rh", "Rh", "Hf", "Hf", "Hf", "Hf", "Hf", "Hf", "Rh", "Rh", "Rh", "Rh", "Rh", "Rh", "Rh", "Rh", "Rh", "Rh", "Rh", "Rh", "Hf", "Hf", "Hf", "Hf", "Hf", "Hf", "Rh", "Rh", "Rh", "Rh", "Rh", "Rh", "Rh", "Rh", "Rh", "Rh", "Rh", "Rh", "Rh", "Rh", "Rh", "Rh", "Rh", "Rh", "Hf", "Hf", "Hf", "Hf", "Hf", "Hf", "Rh", "Rh", "Rh", "Rh", "Rh", "Rh", "Rh", "Rh", "Rh", "Rh", "Rh", "Rh", "Rh", "Rh", "Rh", "Rh", "Rh", "Rh"], "cartesian_positions_angstrom": [[-0.68, 4.734, -16.053], [-3.307, 1.915, -16.098], [-3.289, 4.746, -16.04], [-14.092, 1.911, -15.95], [-11.38, 4.742, -15.892], [-0.707, 1.895, -15.981], [-8.659, 4.743, -15.852], [-5.928, 1.919, -15.894], [-14.09, 4.733, -15.878], [-5.937, 4.748, -15.897], [-8.65, 1.915, -15.811], [-11.39, 1.911, -15.773], [-4.356, 0.489, -13.961], [-15.607, 0.434, -13.924], [-4.368, 3.3, -13.934], [-7.185, 0.505, -13.883], [-12.876, 0.458, -13.849], [-15.652, 3.277, -13.891], [-7.181, 3.314, -13.846], [-12.892, 3.347, -13.802], [-10.015, 0.42, -13.756], [-10.02, 3.418, -13.719], [-2.003, 4.724, -13.557], [-1.787, 1.8, -13.57], [-11.421, 1.908, -12.44], [-8.61, 1.913, -12.424], [-5.686, 1.904, -12.422], [-14.332, 1.896, -12.394], [-8.349, 4.754, -12.346], [-11.655, 4.746, -12.329], [-3.896, 4.718, -12.138], [-0.133, 4.698, -12.106], [-2.001, 1.594, -10.248], [-10.033, 1.591, -10.125], [-6.018, 1.39, -10.019], [-14.04, 1.373, -9.997], [-8.071, 5.664, -10.012], [-11.983, 5.67, -9.989], [-3.897, 5.779, -9.876], [-0.109, 5.773, -9.865], [-2.004, 2.761, -8.095], [-6.002, 2.842, -8.032], [-14.063, 2.844, -8.028], [-10.03, 2.852, -8.005], [-8.031, 4.245, -8.036], [-12.032, 4.24, -8.028], [-3.989, 4.224, -8.009], [-0.021, 4.222, -8.0], [-12.041, 0.0, -6.021], [-14.048, 1.419, -6.021], [-8.028, 0.0, -6.021], [-10.034, 1.419, -6.021], [-4.014, 0.0, -6.021], [-6.021, 1.419, -6.021], [0.0, 0.0, -6.021], [-2.007, 1.419, -6.021], [-10.034, 2.838, -4.014], [-12.041, 4.257, -4.014], [-6.021, 2.838, -4.014], [-8.028, 4.257, -4.014], [-2.007, 2.838, -4.014], [-4.014, 4.257, -4.014], [-14.048, 2.838, -4.014], [0.0, 4.257, -4.014], [-8.028, 0.0, -2.007], [-10.034, 1.419, -2.007], [-4.014, 0.0, -2.007], [-6.021, 1.419, -2.007], [0.0, 0.0, -2.007], [-2.007, 1.419, -2.007], [-12.041, 0.0, -2.007], [-14.048, 1.419, -2.007], [-6.021, 2.838, 0.0], [-8.028, 4.257, 0.0], [-2.007, 2.838, 0.0], [-4.014, 4.257, 0.0], [-14.048, 2.838, 0.0], [0.0, 4.257, 0.0], [-10.034, 2.838, 0.0], [-12.041, 4.257, 0.0], [-4.014, 0.0, 2.007], [-6.021, 1.419, 2.007], [0.0, 0.0, 2.007], [-2.007, 1.419, 2.007], [-12.041, 0.0, 2.007], [-14.048, 1.419, 2.007], [-8.028, 0.0, 2.007], [-10.034, 1.419, 2.007], [-2.007, 2.838, 4.014], [-4.014, 4.257, 4.014], [-14.048, 2.838, 4.014], [0.0, 4.257, 4.014], [-10.034, 2.838, 4.014], [-12.041, 4.257, 4.014], [-6.021, 2.838, 4.014], [-8.028, 4.257, 4.014], [0.0, 0.0, 6.021], [-2.007, 1.419, 6.021], [-12.041, 0.0, 6.021], [-14.048, 1.419, 6.021], [-8.028, 0.0, 6.021], [-10.034, 1.419, 6.021], [-4.014, 0.0, 6.021], [-6.021, 1.419, 6.021], [-12.04, 4.242, 8.021], [-4.006, 4.247, 8.024], [-8.039, 4.254, 8.028], [-0.006, 4.254, 8.04], [-6.026, 2.853, 7.997], [-2.003, 2.83, 8.033], [-14.055, 2.833, 8.033], [-10.036, 2.826, 8.038], [-12.045, 5.69, 9.985], [-3.998, 5.699, 9.987], [-8.041, 5.688, 10.011], [-0.016, 5.677, 10.033], [-6.018, 1.393, 9.97], [-14.067, 1.374, 10.035], [-2.01, 1.421, 10.073], [-10.035, 1.417, 10.082], [-6.016, 2.857, 11.892], [-12.046, 4.216, 11.971], [-0.014, 4.165, 11.989], [-8.013, 4.271, 12.002], [-4.002, 4.301, 12.005], [-10.018, 2.819, 12.109], [-13.992, 2.672, 12.106], [-2.059, 2.775, 12.133], [-6.032, 1.744, 14.021], [-2.012, 4.626, 14.078], [-7.502, 5.157, 14.231], [-15.076, 1.597, 14.21], [-12.632, 1.922, 14.226], [-4.591, 5.098, 14.262], [-12.493, 4.571, 14.315], [-15.505, 4.515, 14.311], [-2.143, 1.54, 14.303], [-10.058, 1.839, 14.394], [-5.998, 3.574, 15.857], [-14.046, 5.737, 15.954], [-0.566, 3.03, 16.008], [-8.724, 0.351, 16.164], [-11.283, 3.403, 16.176], [-3.364, 0.358, 16.197], [-3.311, 3.224, 16.267], [-8.644, 3.224, 16.353], [-13.931, 3.005, 16.38], [-0.711, 0.292, 16.375], [-11.356, 0.513, 16.417], [-6.045, 0.633, 16.418], [-15.358, 4.536, 18.134], [-4.672, 4.665, 18.15], [-7.333, 4.709, 18.17], [-15.355, 1.698, 18.172], [-1.994, 4.565, 18.16], [-12.692, 4.64, 18.187], [-1.972, 1.797, 18.172], [-4.64, 1.883, 18.181], [-10.004, 4.669, 18.214], [-7.346, 1.904, 18.223], [-10.004, 1.864, 18.245], [-12.678, 1.778, 18.27], [-0.638, 0.336, 20.164], [-14.046, 3.219, 20.194], [-5.979, 0.408, 20.163], [-3.312, 3.242, 20.185], [-11.355, 0.372, 20.206], [-8.676, 3.292, 20.201], [-0.639, 3.182, 20.15], [-14.039, 0.353, 20.173], [-5.986, 3.264, 20.154], [-3.303, 0.386, 20.129], [-11.363, 3.239, 20.183], [-8.665, 0.429, 20.163], [-15.368, 1.786, 22.156], [-12.702, 4.636, 22.158], [-4.637, 1.817, 22.11], [-1.967, 4.639, 22.134], [-10.02, 1.824, 22.127], [-7.324, 4.677, 22.118], [-1.967, 1.785, 22.139], [-15.364, 4.626, 22.161], [-7.326, 1.83, 22.111], [-4.639, 4.659, 22.118], [-12.702, 1.803, 22.143], [-10.021, 4.665, 22.134], [-0.636, 0.383, 24.156], [-14.034, 3.22, 24.154], [-5.977, 0.405, 24.052], [-3.296, 3.226, 24.097], [-11.377, 0.401, 24.102], [-8.679, 3.241, 24.054], [-0.637, 3.216, 24.149], [-14.037, 0.384, 24.155], [-5.973, 3.236, 24.061], [-3.296, 0.388, 24.113], [-11.368, 3.232, 24.113], [-8.68, 0.405, 24.057], [-15.359, 1.82, 26.167], [-12.68, 4.647, 26.125], [-4.654, 1.813, 26.04], [-1.98, 4.644, 26.123], [-10.012, 1.814, 26.024], [-7.324, 4.657, 25.971], [-1.981, 1.806, 26.129], [-15.357, 4.633, 26.166], [-7.326, 1.811, 25.973], [-4.652, 4.645, 26.038], [-12.681, 1.817, 26.128], [-10.012, 4.664, 26.02]]}, "structure_relaxed_in_r2scan": {"lattice_angstrom": [[0.0, 5.676, 0.0], [-16.055, 0.0, 0.0], [-5.338, 1.318, 43.928]], "species": ["Hf", "Hf", "Rh", "Hf", "Hf", "Rh", "Rh", "Rh", "Rh", "Hf", "Hf", "Rh", "Rh", "Rh", "Rh", "Rh", "Rh", "Rh", "Rh", "Rh", "Rh", "Rh", "Rh", "Al", "Al", "Al", "Al", "Al", "As", "As", "As", "As", "As", "As", "As", "As", "Al", "Al", "Al", "Al", "Al", "Al", "Al", "Al", "As", "As", "As", "As", "Al", "As", "Al", "As", "Al", "As", "Al", "As", "Al", "As", "Al", "As", "Al", "As", "Al", "As", "Al", "As", "Al", "As", "Al", "As", "Al", "As", "Al", "As", "Al", "As", "Al", "As", "Al", "As", "Al", "As", "Al", "As", "Al", "As", "Al", "As", "Al", "As", "Al", "As", "Al", "As", "Al", "As", "Al", "As", "Al", "As", "Al", "As", "Al", "As", "As", "As", "As", "As", "Al", "Al", "Al", "Al", "Al", "Al", "Al", "Al", "As", "As", "As", "As", "Al", "As", "As", "As", "As", "Al", "Al", "Al", "As", "Rh", "Al", "As", "Rh", "Al", "Al", "Al", "As", "As", "Rh", "Rh", "Rh", "Rh", "Rh", "Rh", "Hf", "Hf", "Hf", "Hf", "Hf", "Hf", "Rh", "Rh", "Rh", "Rh", "Rh", "Rh", "Rh", "Rh", "Rh", "Rh", "Rh", "Rh", "Hf", "Hf", "Hf", "Hf", "Hf", "Hf", "Rh", "Rh", "Rh", "Rh", "Rh", "Rh", "Rh", "Rh", "Rh", "Rh", "Rh", "Rh", "Rh", "Rh", "Rh", "Rh", "Rh", "Rh", "Hf", "Hf", "Hf", "Hf", "Hf", "Hf", "Rh", "Rh", "Rh", "Rh", "Rh", "Rh", "Rh", "Rh", "Rh", "Rh", "Rh", "Rh", "Rh", "Rh", "Rh", "Rh", "Rh", "Rh"], "cartesian_positions_angstrom": [[-0.689, 4.739, -16.061], [-3.311, 1.927, -16.068], [-3.285, 4.752, -16.037], [-14.101, 1.92, -15.936], [-11.381, 4.742, -15.896], [-0.707, 1.901, -15.968], [-8.649, 4.747, -15.855], [-5.93, 1.918, -15.86], [-14.1, 4.743, -15.862], [-5.934, 4.749, -15.884], [-8.652, 1.919, -15.801], [-11.4, 1.913, -15.744], [-4.392, 0.479, -13.964], [-15.624, 0.44, -13.923], [-4.418, 3.326, -13.949], [-7.212, 0.5, -13.901], [-12.858, 0.473, -13.866], [-15.677, 3.252, -13.894], [-7.21, 3.334, -13.872], [-12.876, 3.354, -13.824], [-10.015, 0.424, -13.78], [-10.019, 3.452, -13.721], [-2.002, 4.724, -13.586], [-1.804, 1.756, -13.547], [-11.406, 1.921, -12.487], [-8.627, 1.922, -12.453], [-5.711, 1.913, -12.439], [-14.304, 1.898, -12.404], [-8.332, 4.755, -12.306], [-11.689, 4.757, -12.303], [-3.906, 4.72, -12.141], [-0.101, 4.69, -12.11], [-1.987, 1.578, -10.235], [-10.033, 1.572, -10.126], [-6.02, 1.378, -10.015], [-14.023, 1.373, -9.995], [-8.071, 5.669, -9.994], [-11.971, 5.663, -9.976], [-3.902, 5.778, -9.884], [-0.082, 5.764, -9.87], [-2.001, 2.761, -8.099], [-6.003, 2.84, -8.046], [-14.052, 2.843, -8.034], [-10.029, 2.849, -8.017], [-8.029, 4.244, -8.02], [-12.028, 4.239, -8.008], [-3.983, 4.224, -8.004], [-0.017, 4.217, -7.99], [-12.041, 0.0, -6.021], [-14.048, 1.419, -6.021], [-8.028, 0.0, -6.021], [-10.034, 1.419, -6.021], [-4.014, 0.0, -6.021], [-6.021, 1.419, -6.021], [0.0, 0.0, -6.021], [-2.007, 1.419, -6.021], [-10.034, 2.838, -4.014], [-12.041, 4.257, -4.014], [-6.021, 2.838, -4.014], [-8.028, 4.257, -4.014], [-2.007, 2.838, -4.014], [-4.014, 4.257, -4.014], [-14.048, 2.838, -4.014], [0.0, 4.257, -4.014], [-8.028, 0.0, -2.007], [-10.034, 1.419, -2.007], [-4.014, 0.0, -2.007], [-6.021, 1.419, -2.007], [0.0, 0.0, -2.007], [-2.007, 1.419, -2.007], [-12.041, 0.0, -2.007], [-14.048, 1.419, -2.007], [-6.021, 2.838, 0.0], [-8.028, 4.257, 0.0], [-2.007, 2.838, 0.0], [-4.014, 4.257, 0.0], [-14.048, 2.838, 0.0], [0.0, 4.257, 0.0], [-10.034, 2.838, 0.0], [-12.041, 4.257, 0.0], [-4.014, 0.0, 2.007], [-6.021, 1.419, 2.007], [0.0, 0.0, 2.007], [-2.007, 1.419, 2.007], [-12.041, 0.0, 2.007], [-14.048, 1.419, 2.007], [-8.028, 0.0, 2.007], [-10.034, 1.419, 2.007], [-2.007, 2.838, 4.014], [-4.014, 4.257, 4.014], [-14.048, 2.838, 4.014], [0.0, 4.257, 4.014], [-10.034, 2.838, 4.014], [-12.041, 4.257, 4.014], [-6.021, 2.838, 4.014], [-8.028, 4.257, 4.014], [0.0, 0.0, 6.021], [-2.007, 1.419, 6.021], [-12.041, 0.0, 6.021], [-14.048, 1.419, 6.021], [-8.028, 0.0, 6.021], [-10.034, 1.419, 6.021], [-4.014, 0.0, 6.021], [-6.021, 1.419, 6.021], [-12.038, 4.253, 8.023], [-4.002, 4.253, 8.026], [-8.034, 4.258, 8.025], [-0.004, 4.258, 8.037], [-6.019, 2.854, 8.004], [-1.999, 2.83, 8.039], [-14.052, 2.837, 8.047], [-10.034, 2.83, 8.046], [-12.036, 5.694, 10.009], [-3.99, 5.696, 10.012], [-8.028, 5.696, 10.018], [-0.005, 5.678, 10.049], [-6.007, 1.397, 9.965], [-14.057, 1.388, 10.053], [-2.002, 1.425, 10.068], [-10.026, 1.431, 10.084], [-6.01, 2.853, 11.9], [-12.042, 4.202, 11.948], [-0.012, 4.171, 11.995], [-7.994, 4.279, 12.0], [-3.994, 4.29, 12.023], [-10.004, 2.836, 12.125], [-13.992, 2.666, 12.148], [-2.051, 2.774, 12.135], [-6.057, 1.71, 14.03], [-1.951, 4.728, 14.054], [-7.493, 5.145, 14.24], [-15.122, 1.593, 14.228], [-12.649, 1.873, 14.244], [-4.579, 5.091, 14.279], [-12.492, 4.606, 14.3], [-15.49, 4.5, 14.337], [-2.197, 1.574, 14.306], [-10.093, 1.861, 14.394], [-5.988, 3.498, 15.836], [-14.073, 5.784, 15.986], [-0.601, 2.977, 15.982], [-8.739, 0.431, 16.133], [-11.277, 3.351, 16.151], [-3.335, 0.399, 16.191], [-3.313, 3.258, 16.293], [-8.642, 3.263, 16.336], [-13.93, 3.03, 16.39], [-0.701, 0.26, 16.402], [-11.38, 0.48, 16.43], [-6.029, 0.599, 16.447], [-15.366, 4.525, 18.126], [-4.668, 4.663, 18.132], [-7.341, 4.695, 18.131], [-15.356, 1.69, 18.171], [-1.99, 4.565, 18.164], [-12.701, 4.629, 18.16], [-1.965, 1.796, 18.175], [-4.637, 1.899, 18.165], [-10.003, 4.671, 18.178], [-7.351, 1.916, 18.204], [-10.0, 1.874, 18.226], [-12.683, 1.773, 18.261], [-0.632, 0.337, 20.17], [-14.043, 3.218, 20.189], [-5.981, 0.403, 20.144], [-3.312, 3.236, 20.188], [-11.354, 0.362, 20.189], [-8.679, 3.292, 20.194], [-0.639, 3.186, 20.147], [-14.036, 0.354, 20.164], [-5.989, 3.26, 20.143], [-3.306, 0.385, 20.128], [-11.364, 3.242, 20.175], [-8.668, 0.422, 20.149], [-15.368, 1.787, 22.154], [-12.703, 4.633, 22.153], [-4.639, 1.816, 22.102], [-1.967, 4.643, 22.132], [-10.022, 1.82, 22.107], [-7.324, 4.676, 22.106], [-1.967, 1.78, 22.134], [-15.365, 4.625, 22.16], [-7.325, 1.831, 22.096], [-4.638, 4.66, 22.113], [-12.701, 1.806, 22.133], [-10.023, 4.665, 22.125], [-0.637, 0.383, 24.155], [-14.034, 3.211, 24.142], [-5.976, 0.406, 24.048], [-3.294, 3.22, 24.087], [-11.369, 0.404, 24.091], [-8.684, 3.231, 24.04], [-0.639, 3.218, 24.134], [-14.031, 0.378, 24.14], [-5.978, 3.24, 24.02], [-3.3, 0.386, 24.098], [-11.367, 3.233, 24.1], [-8.677, 0.399, 24.026], [-15.362, 1.821, 26.15], [-12.675, 4.639, 26.111], [-4.653, 1.816, 26.027], [-1.982, 4.633, 26.125], [-10.009, 1.811, 26.022], [-7.327, 4.636, 25.944], [-1.984, 1.812, 26.132], [-15.358, 4.629, 26.148], [-7.332, 1.826, 25.944], [-4.648, 4.638, 26.02], [-12.678, 1.818, 26.116], [-10.01, 4.664, 26.012]]}}], "notes_on_the_results": {"notes": ["in cell 1 the two interfaces together are rich in the semiconductor's anions, as the search could choose among a face's endings and add atoms; a real contact with fewer to draw on could have another barrier", "the search could add or remove atoms at the chemical potentials given, as if from a reservoir, and the interface energy includes what that gained; had the two crystals been their only source, with pure elements left over, the same cells would give 0.98 J/m², or less if those elements reacted in turn"]}, "run_times": ["structure search with the learned potential PET-MAD, 4 runs (86 to 210 atoms): 496 to 1,049 s each on 16 vCPUs (AMD EPYC).", "r²SCAN relaxation in our DFT code, 2 runs (86 to 148 atoms): 71 to 161 s each on 16 vCPUs (AMD EPYC).", "r²SCAN single point in our DFT code (86 atoms): 275 s on 16 vCPUs (AMD EPYC).", "r²SCAN relaxation in our DFT code, 2 runs (208 to 210 atoms): 237 to 290 s each on 60 vCPUs (Intel Xeon).", "r²SCAN single point in our DFT code, 2 runs (208 to 210 atoms): 215 to 306 s each on 60 vCPUs (AMD EPYC, Intel Xeon).", "r²SCAN single point in our DFT code (148 atoms): 546 s on 16 vCPUs (AMD EPYC)."]}